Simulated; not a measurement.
{"fragment": "OOH", "formula": "HO2", "covered_by": "Me-amd*, 4 in the cell, or 2.5 a nm²", "abbreviations": {"Me-amd": "N,N'-dimethylacetamidinate, C4H9N2"}, "face": "Rh(111)", "about": "Part of a network of reactions for the thermal atomic layer deposition of Rh on itself. The slab was cut from the crystal at rev-vdW-DF2's lattice (a = 3.811 Å), and is 6.6 Å thick, with its lowest 50% of atoms held. In rev-vdW-DF2's tests of this slab with Cl, CO and an adatom, a finer k-mesh than the energies' moved an energy of adsorption by up to 0.01 eV (0.6%), a wider cell (where the site was the same) by 0.04 eV (2.1%), and more held layers by 0.06 eV (3.0%), where the percentages are of those energies' mean size. The clean slab has no moment in rev-vdW-DF2, but r²SCAN+rVV10 has a magnetic state that is 3 meV an atom lower, which isn't used.", "method": "Plane-wave PAW DFT in our DFT code. rev-vdW-DF2 made the structures and vibrations, from starts that learned potentials proposed, and r²SCAN+rVV10, optB88-vdW and RPBE are single points on those structures. optB88-vdW is close kin to rev-vdW-DF2, so their agreement shows little. RPBE has no dispersion, so it binds large fragments too weakly, to the slab and to each other. A star marks what is adsorbed. Energies are electronic, with no zero-point energy unless they say so. PET-MAD ran with D3 dispersion. The slab is Rh100, with its lowest 50 atoms held, in a cell of 1.57 nm² by 25 Å, with a dipole correction. Its k-mesh is 2×2 shifted for structures and 3×3 for energies, which are extrapolated from a Gaussian smearing of 0.2 eV. Each energy had a search for lower electronic states. rev-vdW-DF2's also tested for a magnet, and the other methods have spin only where it found one. In a bond or a structure the slab's atoms are marked (s) and the layer's (l), and z is from the slab's highest atom under the layer alone. Atoms count as bonded within 1.22 times the sum of their covalent radii plus 0.1 Å, and hollows of different stacking aren't told apart. The layer's copies are spectators, and whatever the equation names is added to them. Every structure has that same count, which stay whole on the slab but are arranged anew, and its energy is taken against the layer alone, as its own search arranged it, which needn't be the lowest way. What is added can squeeze the spectators into the rest of a small cell, which can cost more than on a wide face at this coverage. Only a metal atom that is added, bare or in a complex, may bond to spectators, and not if one of its ligands is their like. Any other bond to one counts as another species, and so as another step. Whether such a layer would form, or last at a process's temperature, isn't tested here.", "the_layer_alone_in_rev-vdW-DF2": {"copies_by_their_bonds": {"N to 1 Rh (×2)": 4}}, "known_errors": ["Against 9 binding energies of H, O and small molecules on Ru, Rh and Ir, derived from measurements, the mean absolute error was 0.33 eV (29% of the mean size) in rev-vdW-DF2, 0.49 (43%) in r²SCAN+rVV10, 0.33 (29%) in optB88-vdW and 0.29 (25%) in RPBE. In rev-vdW-DF2, all of them were too strong. RPBE's error is mostly that of NH₃ and two alkanes, which it binds too weakly or not at all. In rev-vdW-DF2, 7 differences between them of over 0.2 eV (0.61 on average) were 25% off, and 100% had the right sign. So rev-vdW-DF2 missed our pass mark (0.2 eV and 25%, with differences under 50% off and 85% right in sign). Trends between faces are barely tested. No measured case had a halogen, a precursor or a large ligand, or was on Mo or a compound.", "That check is of clean faces. Among spectators only two values were checked, water's binding among O on Ru and CO's barrier to burning among O on Rh (with 0.44 of a layer, against the measured 0.5), and the mean absolute error was 0.18 eV (20% of the mean size) in rev-vdW-DF2, 0.33 (37%) in r²SCAN+rVV10, 0.18 (21%) in optB88-vdW and 0.27 (30%) in RPBE. These are too few for a pass.", "A lower arrangement may exist. A fragment that is no step's reactant has seldom had such a start.", "Of 161 random states and tops on covered faces, a search twice as long from another seed found one lower by over 0.1 eV for 29 (18%), by 1.12 eV at most, and only a higher one for 25. It found one for 1 of the 2 that had none.", "In 14 random cases with no spin in the narrower cells, VASP's r²SCAN+rVV10 gave the saddles' heights over their two ends within 0.008 eV of this program's on average (1.0% of their mean size), and 0.04 eV at worst."], "search": "The learned potential PET-MAD relaxed 73 starts, and then 32 changes to the lowest. Some were set aside, as it broke up (23 starts); a spectator broke up (1 start). Another learned potential relaxed the lowest again. DFT relaxed 4 of the proposed structures.", "outcome": "No minimum was found in which it and the layer both stay whole, with no bond between them that would count as another species. In rev-vdW-DF2 the lowest of the starts that broke gave OH* + O*.", "run_times": ["a search for a fragment's layers with the learned potential PET-MAD (220 atoms): 6,507 s on 16 vCPUs (AMD EPYC).", "anneals by molecular dynamics, and relaxations with a learned potential, and not DFT (160 atoms): 91 s on one shared H100.", "relaxations with a learned potential, and not DFT, 2 runs (160 to 163 atoms): 2 s each on one shared H100.", "rev-vdW-DF2 relaxation of a slab in our DFT code, 8 runs (160 to 163 atoms): 304 to 4,394 s each on 16 vCPUs (AMD EPYC, Intel Xeon).", "rev-vdW-DF2 single point on a slab in our DFT code, with a search for lower electronic states, 2 runs (160 atoms): 145 to 1,406 s each on 16 vCPUs (AMD EPYC, Intel Xeon).", "a search for a fragment's poses with the learned potential PET-MAD (103 atoms): 483 s on 16 vCPUs (Intel Xeon).", "a search for a fragment's poses among spectators with the learned potential PET-MAD (163 atoms): 1,084 s on 16 vCPUs (AMD EPYC).", "r²SCAN+rVV10 single point on a slab in our DFT code, with a search for lower electronic states (160 atoms): 426 s on 16 vCPUs (AMD EPYC).", "optB88-vdW single point on a slab in our DFT code, with a search for lower electronic states (160 atoms): 123 s on 16 vCPUs (AMD EPYC).", "RPBE single point on a slab in our DFT code, with a search for lower electronic states (160 atoms): 175 s on 16 vCPUs (AMD EPYC)."]}